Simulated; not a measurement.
{"formula": "YCuAl", "space_group": "Pnma", "property": "optical response and colour of a metal", "method": {"name": "r²SCAN", "program": "dft", "known_error": "In our tests on 21 metals, its reflectance near 633 nm missed the measured one by 4 percentage points in the median, but by 19 to 28 in copper, TiN and AuAl₂, and in an earlier test by 38 in VN."}, "notes": ["The spectrum is that of independent particles, without local fields or spin–orbit coupling. The free electrons' damping isn't calculated, but taken as 0.1 eV. The transitions between bands are smeared by 0.1 eV, and their lifetimes, which would smooth peaks and dips, are left out.", "A reflectance is a flat surface's at normal incidence, and the colour is that of its mirror reflection in daylight. They and ε are means over polarisations. The film is free-standing and has that mean ε, and the sunlight is AM1.5G. The sphere is far smaller than the wavelength, and a value for a range is a mean over photon energy.", "r²SCAN puts the filled d bands of Cu too high, so any transitions from them begin too low, in a true metal by some tenths of an eV.", "The lowest plasmon is taken as the first energy at which ε₁ rises through zero with an ε₂ under 2, or under 5 if that zero is sharp. The strongest peak of energy loss can lie far higher. Over 8 eV ε₁ often grazes zero, so the plasmon can be many eV wide, and another zero could have counted. Its energy hasn't been tested against measurement."], "values": {"unscreened_plasma_energy_of_free_electrons_eV": 3.39, "least_unscreened_plasma_energy_over_polarisations_eV": 2.81, "polarisation_of_plasmon_and_onset": "along b", "lowest_plasmon_eV": 13.72, "interband_onset_eV": null, "reflectance_percent": {"450 nm": 43, "550 nm": 52, "633 nm": 59, "650 nm": 60}, "permittivity_at_633_nm": {"ε1": -7.3, "ε2": 15}, "interband_ε2": {"0.5 eV": 55, "0.75 eV": 45, "1 eV": 40, "1.25 eV": 26, "1.5 eV": 25, "2 eV": 14, "3 eV": 8.7, "5 eV": 8.6}, "plasmonic_quality_−ε1/ε2_at_633_nm": 0.49, "colour_CIELAB": {"L*": 78, "a*": 1, "b*": 9, "C*": 10}, "sunlight_absorbed_by_an_opaque_piece_percent": 41, "daylight_through_a_10_nm_film_percent": 35, "width_of_hyperbolic_range_eV": 0.0, "absorption_of_a_small_sphere_in_water_um2_per_um3": {"400 to 700 nm": 23, "700 to 1350 nm": 5.7}, "mean_interband_ε2_from_800_to_2500_nm": 37}, "structure": {"cell": {"a": 7.095, "b": 4.365, "c": 7.444}, "sites": [["Y", "4c", 0.0113, 0.25, 0.1984], ["Cu", "4c", 0.299, 0.25, 0.9098], ["Al", "4c", 0.1786, 0.25, 0.5815]], "relaxed_in": "r²SCAN", "starting_structure": "a calculated one from the Alexandria database"}, "ground_state": {"method": "r²SCAN", "program": "dft", "energy_above_hull_meV_per_atom": 25, "magnetic_order": "none"}, "notes_on_the_results": {"notes": ["The free electrons' plasma energy is 3.39 eV (3.0 along a, 4.2 along b and 2.8 along c). The plasmon is given for light polarised along b, where the crystal conducts best. That polarisation's ε₁ first rises through zero at 2.05 eV, but with an ε₂ of 7.7 that is too damped to count as a plasmon. The lowest zero that is sharp, or has little loss, is the plasmon at 13.72 eV.", "For light polarised along b, the ε₂ of the transitions between bands is already over 1 at 0.3 eV, the lowest energy that is looked at, so no onset is given. A clear window, in which it stays under 1 just above the plasmon, is looked for only where the plasmon lies under 5 eV.", "At 633 nm, by axis, ε is −11 + 12i along a, −1.5 + 8.3i along b and −9.8 + 24i along c. Depending on the polarisation, it reflects 67% along a, 43% along b and 65% along c, a contrast of 24 points.", "The absorption of a small sphere of it in water has no strong, clear peak between 0.5 and 5 eV, but rises to 61 μm² per μm³ by 5 eV. The sphere's plasmon needs ε₁ near −3.5 and a small ε₂.", "From 2.06 eV to 3.80 eV, ε₁ is negative for one polarisation and positive for another, and that is the widest of several such stretches. But to count as hyperbolic it has to be larger in size than ε₂ in both, and no such range is 0.05 eV wide. Within that stretch it comes nearest at 2.28 eV, where ε is −4.9 + 7.5i along a, 4.2 + 9.4i along b and −9.5 + 15i along c.", "The remaining notes are on the crystal's structure and ground state.", "The crystal lies 25 meV per atom above another structure of this formula, one from the Materials Project in space group P-62m."]}, "run_times": {"this_property": ["r²SCAN single point with independent-particle optics (12 atoms, 240 k-points, 60-point k-mesh for the optics, 155 bands, k·p interpolation between the k-points): 1.7 min on 4 vCPUs (AMD EPYC)."]}}